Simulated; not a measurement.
{"formula": "SiC", "space_group": "P3m1", "property": "electric field gradients and quadrupole couplings", "method": {"name": "r²SCAN", "program": "our DFT code", "known_error": "In our tests on 74 crystals, 83 quadrupole couplings of various elements lay typically 10% from the measured ones, and within 25% four times in five, though small ones can be far off."}, "notes": ["The gradients are for atoms at rest. Vzz is the tensor's principal value of largest size. A site's number counts its element's sites in the structure's order.", "The remaining notes are on the crystal's structure and ground state.", "The gap in r²SCAN is typically 20 to 30% too narrow, by our tests."], "caution": "The crystal's structure or ground state is in some doubt; see the notes after the results.", "values": {"sites": {"Si1": {"Vzz_1e21_V_per_m2": 0.3, "asymmetry": 0.0}, "Si2": {"Vzz_1e21_V_per_m2": 0.33, "asymmetry": 0.0}, "Si3": {"Vzz_1e21_V_per_m2": 0.29, "asymmetry": 0.0}, "Si4": {"Vzz_1e21_V_per_m2": 0.007, "asymmetry": 0.0}, "Si5": {"Vzz_1e21_V_per_m2": 0.3, "asymmetry": 0.0}, "Si6": {"Vzz_1e21_V_per_m2": 0.23, "asymmetry": 0.0}, "Si7": {"Vzz_1e21_V_per_m2": 0.29, "asymmetry": 0.0}, "Si8": {"Vzz_1e21_V_per_m2": 0.3, "asymmetry": 0.0}, "Si9": {"Vzz_1e21_V_per_m2": 0.012, "asymmetry": 0.0}, "Si10": {"Vzz_1e21_V_per_m2": -0.037, "asymmetry": 0.0}, "Si11": {"Vzz_1e21_V_per_m2": 0.3, "asymmetry": 0.0}, "Si12": {"Vzz_1e21_V_per_m2": 0.23, "asymmetry": 0.0}, "Si13": {"Vzz_1e21_V_per_m2": 0.3, "asymmetry": 0.0}, "Si14": {"Vzz_1e21_V_per_m2": 0.23, "asymmetry": 0.0}, "Si15": {"Vzz_1e21_V_per_m2": -0.036, "asymmetry": 0.0}, "Si16": {"Vzz_1e21_V_per_m2": 0.059, "asymmetry": 0.0}, "Si17": {"Vzz_1e21_V_per_m2": 0.32, "asymmetry": 0.0}, "Si18": {"Vzz_1e21_V_per_m2": 0.22, "asymmetry": 0.0}, "Si19": {"Vzz_1e21_V_per_m2": 0.3, "asymmetry": 0.0}, "Si20": {"Vzz_1e21_V_per_m2": 0.23, "asymmetry": 0.0}, "Si21": {"Vzz_1e21_V_per_m2": 0.065, "asymmetry": 0.0}, "Si22": {"Vzz_1e21_V_per_m2": 0.22, "asymmetry": 0.0}, "Si23": {"Vzz_1e21_V_per_m2": -0.028, "asymmetry": 0.0}, "Si24": {"Vzz_1e21_V_per_m2": -0.028, "asymmetry": 0.0}, "Si25": {"Vzz_1e21_V_per_m2": -0.028, "asymmetry": 0.0}, "Si26": {"Vzz_1e21_V_per_m2": -0.027, "asymmetry": 0.0}, "Si27": {"Vzz_1e21_V_per_m2": -0.028, "asymmetry": 0.0}, "Si28": {"Vzz_1e21_V_per_m2": -0.036, "asymmetry": 0.0}, "Si29": {"Vzz_1e21_V_per_m2": -0.031, "asymmetry": 0.0}, "Si30": {"Vzz_1e21_V_per_m2": -0.032, "asymmetry": 0.0}, "Si31": {"Vzz_1e21_V_per_m2": -0.031, "asymmetry": 0.0}, "Si32": {"Vzz_1e21_V_per_m2": -0.039, "asymmetry": 0.0}, "Si33": {"Vzz_1e21_V_per_m2": 0.29, "asymmetry": 0.0}, "Si34": {"Vzz_1e21_V_per_m2": 0.34, "asymmetry": 0.0}, "Si35": {"Vzz_1e21_V_per_m2": 0.23, "asymmetry": 0.0}, "Si36": {"Vzz_1e21_V_per_m2": 0.3, "asymmetry": 0.0}, "Si37": {"Vzz_1e21_V_per_m2": 0.23, "asymmetry": 0.0}, "Si38": {"Vzz_1e21_V_per_m2": 0.3, "asymmetry": 0.0}, "Si39": {"Vzz_1e21_V_per_m2": 0.23, "asymmetry": 0.0}, "C1": {"Vzz_1e21_V_per_m2": 0.046, "asymmetry": 0.0, "Vzz_axis": "along c (towards a neighbouring Si)"}, "C2": {"Vzz_1e21_V_per_m2": 0.032, "asymmetry": 0.0, "Vzz_axis": "along c (towards a neighbouring Si)"}, "C3": {"Vzz_1e21_V_per_m2": 0.22, "asymmetry": 0.0, "Vzz_axis": "along c (towards a neighbouring Si)"}, "C4": {"Vzz_1e21_V_per_m2": 0.012, "asymmetry": 0.0, "Vzz_axis": "along c (towards a neighbouring Si)"}, "C5": {"Vzz_1e21_V_per_m2": 0.042, "asymmetry": 0.0, "Vzz_axis": "along c (towards a neighbouring Si)"}, "C6": {"Vzz_1e21_V_per_m2": 0.011, "asymmetry": 0.0, "Vzz_axis": "along c (towards a neighbouring Si)"}, "C7": {"Vzz_1e21_V_per_m2": 0.034, "asymmetry": 0.0, "Vzz_axis": "along c (towards a neighbouring Si)"}, "C8": {"Vzz_1e21_V_per_m2": 0.22, "asymmetry": 0.0, "Vzz_axis": "along c (towards a neighbouring Si)"}, "C9": {"Vzz_1e21_V_per_m2": 0.199, "asymmetry": 0.0, "Vzz_axis": "along c (towards a neighbouring Si)"}, "C10": {"Vzz_1e21_V_per_m2": 0.015, "asymmetry": 0.0, "Vzz_axis": "along c (towards a neighbouring Si)"}, "C11": {"Vzz_1e21_V_per_m2": 0.045, "asymmetry": 0.0, "Vzz_axis": "along c (towards a neighbouring Si)"}, "C12": {"Vzz_1e21_V_per_m2": 0.016, "asymmetry": 0.0, "Vzz_axis": "along c (towards a neighbouring Si)"}, "C13": {"Vzz_1e21_V_per_m2": 0.045, "asymmetry": 0.0, "Vzz_axis": "along c (towards a neighbouring Si)"}, "C14": {"Vzz_1e21_V_per_m2": 0.013, "asymmetry": 0.0, "Vzz_axis": "along c (towards a neighbouring Si)"}, "C15": {"Vzz_1e21_V_per_m2": 0.2, "asymmetry": 0.0, "Vzz_axis": "along c (towards a neighbouring Si)"}, "C16": {"Vzz_1e21_V_per_m2": 0.196, "asymmetry": 0.0, "Vzz_axis": "along c (towards a neighbouring Si)"}, "C17": {"Vzz_1e21_V_per_m2": 0.036, "asymmetry": 0.0, "Vzz_axis": "along c (towards a neighbouring Si)"}, "C18": {"Vzz_1e21_V_per_m2": 0.04, "asymmetry": 0.0, "Vzz_axis": "along c (towards a neighbouring Si)"}, "C19": {"Vzz_1e21_V_per_m2": 0.013, "asymmetry": 0.0, "Vzz_axis": "along c (towards a neighbouring Si)"}, "C20": {"Vzz_1e21_V_per_m2": 0.042, "asymmetry": 0.0, "Vzz_axis": "along c (towards a neighbouring Si)"}, "C21": {"Vzz_1e21_V_per_m2": 0.198, "asymmetry": 0.0, "Vzz_axis": "along c (towards a neighbouring Si)"}, "C22": {"Vzz_1e21_V_per_m2": 0.032, "asymmetry": 0.0, "Vzz_axis": "along c (towards a neighbouring Si)"}, "C23": {"Vzz_1e21_V_per_m2": 0.2, "asymmetry": 0.0, "Vzz_axis": "along c (towards a neighbouring Si)"}, "C24": {"Vzz_1e21_V_per_m2": 0.2, "asymmetry": 0.0, "Vzz_axis": "along c (towards a neighbouring Si)"}, "C25": {"Vzz_1e21_V_per_m2": 0.2, "asymmetry": 0.0, "Vzz_axis": "along c (towards a neighbouring Si)"}, "C26": {"Vzz_1e21_V_per_m2": 0.2, "asymmetry": 0.0, "Vzz_axis": "along c (towards a neighbouring Si)"}, "C27": {"Vzz_1e21_V_per_m2": 0.2, "asymmetry": 0.0, "Vzz_axis": "along c (towards a neighbouring Si)"}, "C28": {"Vzz_1e21_V_per_m2": 0.2, "asymmetry": 0.0, "Vzz_axis": "along c (towards a neighbouring Si)"}, "C29": {"Vzz_1e21_V_per_m2": 0.199, "asymmetry": 0.0, "Vzz_axis": "along c (towards a neighbouring Si)"}, "C30": {"Vzz_1e21_V_per_m2": 0.198, "asymmetry": 0.0, "Vzz_axis": "along c (towards a neighbouring Si)"}, "C31": {"Vzz_1e21_V_per_m2": 0.198, "asymmetry": 0.0, "Vzz_axis": "along c (towards a neighbouring Si)"}, "C32": {"Vzz_1e21_V_per_m2": 0.2, "asymmetry": 0.0, "Vzz_axis": "along c (towards a neighbouring Si)"}, "C33": {"Vzz_1e21_V_per_m2": 0.01, "asymmetry": 0.0, "Vzz_axis": "along c (towards a neighbouring Si)"}, "C34": {"Vzz_1e21_V_per_m2": 0.048, "asymmetry": 0.0, "Vzz_axis": "along c (towards a neighbouring Si)"}, "C35": {"Vzz_1e21_V_per_m2": 0.042, "asymmetry": 0.0, "Vzz_axis": "along c (towards a neighbouring Si)"}, "C36": {"Vzz_1e21_V_per_m2": 0.016, "asymmetry": 0.0, "Vzz_axis": "along c (towards a neighbouring Si)"}, "C37": {"Vzz_1e21_V_per_m2": 0.045, "asymmetry": 0.0, "Vzz_axis": "along c (towards a neighbouring Si)"}, "C38": {"Vzz_1e21_V_per_m2": 0.016, "asymmetry": 0.0, "Vzz_axis": "along c (towards a neighbouring Si)"}, "C39": {"Vzz_1e21_V_per_m2": 0.045, "asymmetry": 0.0, "Vzz_axis": "along c (towards a neighbouring Si)"}}}, "structure": {"cell": {"a": 3.078, "c": 98.218}, "sites": [["Si", "1a", 0, 0, 0], ["Si", "1a", 0, 0, 0.0513], ["Si", "1a", 0, 0, 0.1026], ["Si", "1a", 0, 0, 0.1539], ["Si", "1a", 0, 0, 0.2565], ["Si", "1a", 0, 0, 0.3078], ["Si", "1a", 0, 0, 0.4103], ["Si", "1a", 0, 0, 0.4616], ["Si", "1a", 0, 0, 0.5129], ["Si", "1a", 0, 0, 0.5898], ["Si", "1a", 0, 0, 0.6923], ["Si", "1a", 0, 0, 0.7437], ["Si", "1a", 0, 0, 0.8462], ["Si", "1a", 0, 0, 0.8975], ["Si", "1b", "1/3", "2/3", 0.0256], ["Si", "1b", "1/3", "2/3", 0.1282], ["Si", "1b", "1/3", "2/3", 0.1796], ["Si", "1b", "1/3", "2/3", 0.2309], ["Si", "1b", "1/3", "2/3", 0.3334], ["Si", "1b", "1/3", "2/3", 0.3847], ["Si", "1b", "1/3", "2/3", 0.4872], ["Si", "1b", "1/3", "2/3", 0.5385], ["Si", "1b", "1/3", "2/3", 0.6411], ["Si", "1b", "1/3", "2/3", 0.718], ["Si", "1b", "1/3", "2/3", 0.7949], ["Si", "1b", "1/3", "2/3", 0.8718], ["Si", "1b", "1/3", "2/3", 0.9487], ["Si", "1c", "2/3", "1/3", 0.0769], ["Si", "1c", "2/3", "1/3", 0.2052], ["Si", "1c", "2/3", "1/3", 0.2821], ["Si", "1c", "2/3", "1/3", 0.359], ["Si", "1c", "2/3", "1/3", 0.4359], ["Si", "1c", "2/3", "1/3", 0.5642], ["Si", "1c", "2/3", "1/3", 0.6154], ["Si", "1c", "2/3", "1/3", 0.6667], ["Si", "1c", "2/3", "1/3", 0.7693], ["Si", "1c", "2/3", "1/3", 0.8206], ["Si", "1c", "2/3", "1/3", 0.9231], ["Si", "1c", "2/3", "1/3", 0.9744], ["C", "1a", 0, 0, 0.0321], ["C", "1a", 0, 0, 0.0834], ["C", "1a", 0, 0, 0.1347], ["C", "1a", 0, 0, 0.2372], ["C", "1a", 0, 0, 0.2885], ["C", "1a", 0, 0, 0.391], ["C", "1a", 0, 0, 0.4423], ["C", "1a", 0, 0, 0.4936], ["C", "1a", 0, 0, 0.5705], ["C", "1a", 0, 0, 0.6731], ["C", "1a", 0, 0, 0.7244], ["C", "1a", 0, 0, 0.8269], ["C", "1a", 0, 0, 0.8782], ["C", "1a", 0, 0, 0.9808], ["C", "1b", "1/3", "2/3", 0.0064], ["C", "1b", "1/3", "2/3", 0.109], ["C", "1b", "1/3", "2/3", 0.1604], ["C", "1b", "1/3", "2/3", 0.2116], ["C", "1b", "1/3", "2/3", 0.3141], ["C", "1b", "1/3", "2/3", 0.3654], ["C", "1b", "1/3", "2/3", 0.4679], ["C", "1b", "1/3", "2/3", 0.5193], ["C", "1b", "1/3", "2/3", 0.6218], ["C", "1b", "1/3", "2/3", 0.6987], ["C", "1b", "1/3", "2/3", 0.7756], ["C", "1b", "1/3", "2/3", 0.8525], ["C", "1b", "1/3", "2/3", 0.9295], ["C", "1c", "2/3", "1/3", 0.0577], ["C", "1c", "2/3", "1/3", 0.1859], ["C", "1c", "2/3", "1/3", 0.2628], ["C", "1c", "2/3", "1/3", 0.3397], ["C", "1c", "2/3", "1/3", 0.4166], ["C", "1c", "2/3", "1/3", 0.5449], ["C", "1c", "2/3", "1/3", 0.5962], ["C", "1c", "2/3", "1/3", 0.6475], ["C", "1c", "2/3", "1/3", 0.75], ["C", "1c", "2/3", "1/3", 0.8013], ["C", "1c", "2/3", "1/3", 0.9039], ["C", "1c", "2/3", "1/3", 0.9552]], "relaxed_in": "r²SCAN", "starting_structure": "a calculated one from the Materials Project"}, "ground_state": {"method": "r²SCAN", "program": "our DFT code", "energy_above_hull_meV_per_atom": 0, "magnetic_order": "none"}, "notes_on_the_results": {"notes": ["By Löwdin's projections, C28's p orbital along the axis of Vzz holds 1.27 electrons, and the two across it 1.29 each on average; C3's p orbital along the axis of Vzz holds 1.27 electrons, and the two across it 1.29 each on average; C8's p orbital along the axis of Vzz holds 1.27 electrons, and the two across it 1.29 each on average. These counts move charge from anions to cations, so they compare only between sites with like neighbours, and to about 0.03 electron. In our tests an imbalance of under 0.2 electron followed the gradient poorly.", "The remaining notes are on the crystal's structure and ground state.", "Another structure of this formula is level with the crystal within the error of its estimate. The estimate rests on a stored DFT result in VASP's r²SCAN, shifted by a fit to the scale of our DFT code's r²SCAN. Only the shift depends on a structure that a learned potential relaxed."]}, "run_times": {"this_property": ["Our DFT code, r²SCAN single point with electric field gradients (78 atoms, 144 k-points): 41 s on 16 vCPUs (AMD EPYC).", "Our DFT code, r²SCAN single point (78 atoms, 144 k-points): 75 s on 16 vCPUs (AMD EPYC).", "Together these used 31 vCPU-minutes."]}}